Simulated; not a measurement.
{"formula": "Tl2TeCl6", "space_group": "Fm-3m", "property": "infrared spectrum", "method": {"name": "r²SCAN+rVV10, from the harmonic vibrations at Γ and the Born charges, with the response to a field in r²SCAN", "program": "dft", "known_error": "In our tests of r²SCAN on 200 measured infrared and Raman lines of 41 crystals, half of the frequencies were within 1.6% and nine in ten within 7%, soft ones worst, but no intensity was compared with a measurement."}, "notes": ["By symmetry, the optical modes are A1g + Eg + 2T2g, seen in Raman spectra alone; 3T1u, seen in infrared spectra alone; and T1g + T2u, seen in neither.", "Only a few kinds of bond are examined in naming a mode's motion, so it may also stretch others.", "The lines are at their harmonic, transverse frequencies, and a negative one is imaginary. Stability away from Γ wasn't calculated. Intensities are areas, averaged over directions and for a mole of the formula as it's written. A relative one has the largest as 100, and is null where symmetry forbids the line. Only the main shares of the kinetic energy are given.", "The values leave out spin–orbit coupling.", "The remaining notes are on the crystal's structure and ground state.", "Without spin–orbit coupling, the gap in r²SCAN+rVV10 of a halide of Tl or Pb is typically about 10% too narrow."], "caution": "Some of these results are doubtful; see the notes after them.", "structure": {"cell": {"a": 10.003}, "sites": [["Tl", "8c", 0.25, 0.25, 0.25], ["Te", "4a", 0, 0, 0], ["Cl", "24e", 0.2537, 0, 0]], "relaxed_in": "r²SCAN+rVV10", "starting_structure": "a measured one from the Crystallography Open Database"}, "values": {"infrared_active_lines": 3, "strongest_line_cm-1": null, "as_calculated_for_the_unstable_structure": {"strongest_line_cm-1": 250, "its_intensity_km_per_mol": 1548, "total_intensity_km_per_mol": 1837, "highest_polar_longitudinal_frequency_cm-1": 298, "lines": [{"frequency_cm-1": -34, "symmetry": "T1g", "relative_intensity": null, "raman_active": false, "kinetic_energy": "Cl 100%", "motion": "turns TeCl₆ groups"}, {"frequency_cm-1": 22, "symmetry": "T2g", "relative_intensity": null, "raman_active": true, "kinetic_energy": "Tl 100%"}, {"frequency_cm-1": 25, "symmetry": "T1u", "relative_intensity": 15, "raman_active": false, "kinetic_energy": "Tl 45%, Cl 36%, Te 18%"}, {"frequency_cm-1": 93, "symmetry": "T2u", "relative_intensity": null, "raman_active": false, "kinetic_energy": "Cl 100%", "motion": "bends TeCl₆ groups"}, {"frequency_cm-1": 123, "symmetry": "T1u", "relative_intensity": 4, "raman_active": false, "kinetic_energy": "Cl 75%, Te 24%", "motion": "bends TeCl₆ groups"}, {"frequency_cm-1": 134, "symmetry": "T2g", "relative_intensity": null, "raman_active": true, "kinetic_energy": "Cl 100%", "motion": "bends TeCl₆ groups"}, {"frequency_cm-1": 249, "symmetry": "Eg", "relative_intensity": null, "raman_active": true, "kinetic_energy": "Cl 100%", "motion": "stretches Te–Cl antisymmetrically"}, {"frequency_cm-1": 250, "symmetry": "T1u", "relative_intensity": 100, "raman_active": false, "kinetic_energy": "Cl 60%, Te 40%", "motion": "stretches Te–Cl antisymmetrically"}, {"frequency_cm-1": 305, "symmetry": "A1g", "relative_intensity": null, "raman_active": true, "kinetic_energy": "Cl 100%", "motion": "stretches Te–Cl symmetrically"}]}}, "ground_state": {"method": "r²SCAN+rVV10", "program": "dft", "energy_above_hull_meV_per_atom": 0, "magnetic_order": "none"}, "notes_on_the_results": {"notes": ["No line or strength counts as a value, since the structure is unstable.", "The Born charges, as means over directions and each element's atoms, are 1.84 for Tl, 4.68 for Te and −1.39 for Cl. A line's dipole needn't follow from the mean Born charges, since their principal values run from −2.45 to −0.86 for Cl. A flat surface's strongest phonon polariton, at which the permittivity is −1, lies at 289 cm⁻¹.", "An imaginary frequency means that in r²SCAN+rVV10 the crystal would distort along that vibration. Moving the atoms along the vibration at 34i cm⁻¹ would lower the space group to I4/m, R-3 or C2/m, or further, depending on how its components are combined.", "The polar mode at 25 cm⁻¹ is so soft that a small error in the forces would move it far."]}, "run_times": {"this_property": ["r²SCAN+rVV10 finite-difference Γ-point phonons with their ground state (9 atoms, 4×4×4 k-mesh): 23 s on 16 vCPUs (AMD EPYC).", "r²SCAN DFPT permittivity and Born charges with their ground state (9 atoms, 4×4×4 k-mesh, further k-points of its own for the field's response): 19 s on 4 vCPUs (AMD EPYC).", "Together these used 7.4 vCPU-minutes."]}}